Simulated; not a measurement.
{"formula": "Zr3O3N2", "space_group": "Cmcm", "property": "point defect", "of": {"defect": "Ni on Zr's site", "site": ["Zr", "4c", 0, 0.1909, 0.25]}, "method": {"name": "HSE06 supercell at one k-point, with the atoms held where r²SCAN left them after a search in PBEsol, and corrected for its size", "program": "VASP 6.6.1, with our DFT code for the band gap and the permittivities, and pydefect 0.10.1 for the correction", "known_error": "Twelve levels of V to Ni in five semiconductors, none an oxide or halide, lay 0.2 eV too near the valence band on average and up to 0.75."}, "notes": ["Only the nearest neighbours are listed, so longer bonds may be left out.", "The remaining notes are on the crystal's structure and ground state.", "The gap in r²SCAN is typically 20 to 30% too narrow, by our tests."], "caution": "Some of these results are doubtful; see the notes after them.", "values": {"host_band_gap_eV": 4.08, "stable_charges": [1, -1, -2, -3], "further_charges_may_be_stable": true, "transition_levels": [{"charges": "+1/-1", "above_valence_band_eV": 0.56, "below_conduction_band_eV": 3.52}, {"charges": "-1/-2", "above_valence_band_eV": 1.16, "below_conduction_band_eV": 2.92}, {"charges": "-2/-3", "above_valence_band_eV": 4.07, "below_conduction_band_eV": 0.01}]}, "structure": {"cell": {"a": 4.048, "b": 10.643, "c": 10.646}, "sites": [["Zr", "4c", 0, 0.1909, 0.25], ["Zr", "8f", 0, 0.1434, 0.5577], ["O", "4c", 0, 0.753, 0.25], ["O", "8f", 0, 0.0436, 0.1156], ["N", "8f", 0, 0.2987, 0.0789]], "relaxed_in": "r²SCAN", "starting_structure": "a calculated one from the Materials Project"}, "ground_state": {"method": "r²SCAN", "program": "our DFT code", "energy_above_hull_meV_per_atom": 7, "magnetic_order": "none"}, "notes_on_the_results": {"notes": ["Charges from +2 to −4 were calculated, in a supercell of 80 atoms whose images lie 10.6 Å apart. There, at one mean-value k-point, away from Γ, VASP relaxed 36 defect structures with PBEsol, and then, with r²SCAN, the best at each charge that the defect held. A relaxation stops, often at its first step in the second functional, once it is predicted to gain under 4 meV more in the first or 8 meV in the second, and that gain is counted. One that runs out of steps may have up to 50 meV left. The size correction (after Kumagai and Oba) uses a static permittivity of 13 to 25 by axis. Of two sites it is on the one that is lowest at a charge of −2, by 0.05 eV in PBEsol. Its other charges were started only there, and on another site its levels may differ.", "VASP then ran HSE06 on eight of the defect's structures and on the perfect cell, with the atoms held. Those are the states that were stable in r²SCAN or might become so, with any other spin that lay lowest in PBEsol but that neither of the two could hold, and the hybrid hasn't tested any other charge. The valence-band top is the perfect cell's highest level, moved by r²SCAN's step from its k-point to the true top, and the gap of 4.1 eV is HSE06's by our DFT code.", "As the Fermi level rises through the gap, the defect's charge goes from +1 to −1, then −2, then −3. (+1/−1) lies 0.56 eV above the valence-band top and 3.52 eV below the conduction-band bottom. It takes more than one electron at once, but there the charge 0 lies 0.09 eV higher, so near that a negative U isn't shown. (−1/−2) lies 1.16 eV above the valence-band top and 2.92 eV below the conduction-band bottom. (−2/−3) lies 4.07 eV above the valence-band top and 0.01 eV below the conduction-band bottom.", "Counting from the valence-band top, the study from r²SCAN's energies, in the same gap, has (+1/0) at 0.59 eV; (0/−1) at 0.89 eV; (−1/−2) at 1.64 eV; (−2/−3) at 3.84 eV; (−3/−4) at 4.04 eV.", "At a charge of −2, with two unpaired electrons and 89% of the atoms' spin on one Ni, it has 4 O at 2.10 to 2.29 Å and 2 N at 2.15 Å, where Zr had 4 O at 2.13 Å and 2 N at 2.15 Å. At a charge of −3, with one unpaired electron and 88% of the atoms' spin on one Ni, it has 2 N at 1.94 Å and 2 O at 2.11 to 2.16 Å, where Zr had 4 O at 2.13 Å and 2 N at 2.15 Å (of which 2 O are now 3.15 Å away), and lies 1.1 Å off the site. At a charge of −1, with one unpaired electron and 76% of the atoms' spin on one Ni, it has 4 O at 1.97 to 2.32 Å and 2 N at 2.01 Å, where Zr had 4 O at 2.13 Å and 2 N at 2.15 Å. At a charge of +1, with three unpaired electrons and 81% of the atoms' spin on one Ni and two N, it has 2 N at 1.89 Å and 4 O at 1.99 to 2.31 Å, where Zr had 4 O at 2.13 Å and 2 N at 2.15 Å.", "At a charge of 0, HSE06 leaves a force of 1.0 eV/Å, net of any in the perfect cell, on an atom of a localised state that misses being stable by 0.09 eV, so that state might gain up to some tenths of an eV by relaxing.", "Where Ni has a partly filled d or f shell, its levels are less sure, since its structures and spins come from semilocal functionals, and a hybrid too can misplace such a shell. That near the conduction-band bottom, and at so high a charge, (−2/−3) may not lie in the gap at all, given the error of the correction for the cell's size.", "HSE06 often makes so wide a gap too narrow, by a few tenths of an eV or, in the widest, by over 2 eV, so levels may lie further from one edge or both than is given, and one just inside the true gap may be missed.", "Another form of this crystal is 4 meV per atom lower, so this one may be unstable to a distortion that this supercell can't hold."]}, "run_times": {"this_property": ["Our DFT code, r²SCAN single point (16 atoms, 48 k-points): 5 s on 4 vCPUs (AMD EPYC 9R45).", "Our DFT code, HSE06 single point with band energies (16 atoms, 24 k-points, bands at 2 k-points): 43 s on 16 vCPUs (Intel Xeon).", "Our DFT code, r²SCAN single point with band energies (16 atoms, 96 k-points, bands at 4 k-points): 10 s on 4 vCPUs (AMD EPYC 9R45).", "Our DFT code, r²SCAN DFPT Γ-point phonons, permittivity and Born charges with their ground state (16 atoms, 48 k-points, further k-points of its own for the field's response): 45 s on 16 vCPUs (AMD EPYC).", "pydefect, finite-size charge corrections, 56 runs: 2 to 4 s each on 4 vCPUs, summing to 2.2 min.", "Its runs, timed or not, include those on the perfect crystal, and the semilocal search for the defect's structures."]}}